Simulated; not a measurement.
{"formula": "NbCo", "space_group": "Pnma", "property": "magnetic ground state among collinear orders", "method": {"name": "r²SCAN", "program": "dft", "known_error": "On metals of V to Ni other than oxides and halides in our tests, it told rightly whether a magnet has a net moment or is an antiferromagnet in 82 of 96, made strong magnets' net moments 14% too large on average, and gave moments to 13 of 22 that have no magnetic order. Its competing phases and elements may have used any of our builds. Put on one zero, their energies agreed within 0.13 meV per atom in nine of ten, but about one magnetic run in fifty ended in another state."}, "notes": ["The moments are spins alone, and a site's is that within a sphere whose radius is about 0.4 of its atom's shortest bond.", "r²SCAN puts the magnetic metals Cr, Fe and Co too low in energy beside many of their compounds, so one that has been made can seem unstable, most of all where that element is among its competing phases.", "Plain r²SCAN's moments in the antiferromagnetic metals that we tested were about right where the measured ones are large, but 1 to 2 μB too high where those are about 2 μB or less. Plain r²SCAN also gives moments, small or large, to many metals that have no magnetic order."], "caution": "Some of these results are doubtful; see the notes after them.", "values": {"magnetic_order": "antiferromagnetic", "kind_of_order_is_decided_in_this_method": true, "net_moment_μB_per_formula_unit": 0.0, "site_moments_μB": {"Nb": [0.04, -0.04], "Co": [1.12, -1.12]}, "list_of_orders": [{"order": "the ground state's order (spins opposed in all of the Co–Co pairs at 2.64 Å and none at 2.89 Å)", "energy_meV_per_magnetic_atom": -65}, {"order": "spins opposed in none of the Co–Co pairs at 2.64 Å and all at 2.89 Å", "energy_meV_per_magnetic_atom": -29}, {"order": "spins opposed in all of the Co–Co pairs at 2.64 Å and all at 2.89 Å (0.8 μB on Co)", "energy_meV_per_magnetic_atom": -21}, {"order": "spins opposed in half of the Co–Co pairs at 2.64 Å and none at 2.89 Å", "energy_meV_per_magnetic_atom": -18.7}, {"order": "no moments", "energy_meV_per_magnetic_atom": 0}]}, "structure": {"cell": {"a": 5.354, "b": 4.16, "c": 5.15}, "sites": [["Nb", "4c", 0.1613, 0.25, 0.1274], ["Co", "4c", 0.0637, 0.25, 0.643]], "relaxed_in": "r²SCAN", "starting_structure": "a calculated one from the Alexandria database"}, "ground_state": {"method": "r²SCAN", "program": "dft", "energy_above_hull_meV_per_atom": 70}, "notes_on_the_results": {"notes": ["By their coarse meshes of k-points, the list's energies can be several meV off.", "The crystal lies 70 meV per atom above another structure of this formula, one built by analogy with a form of NbRh, in space group Pm-3m.", "Spins are opposed in all of the Co–Co pairs at 2.64 Å and in none at 2.89 Å. The spins form alternating (010) layers, 2.1 Å apart.", "This is the lowest state found from 21 collinear starts. The list's distances and energies, per Co, are from rougher runs with fewer k-points, on one structure close to the final one. With the two compared states relaxed and with the full k-points, this state lies 40 meV per Co below the state without moments. The list leaves out further states, from −1.7 up."]}}